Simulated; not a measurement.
{"material": "amorphous SiO₂/largely crystalline HfO₂ with an oxide layer of 75% Dy and 25% Y", "family": "dipole layers between amorphous silica and largely crystalline hafnia", "design": {"dopant": "Y", "codopant": "Dy", "share": 75}, "added_cations_1e14_per_cm2": {"Dy": 5.44, "Y": 1.81}, "method": "Learned potentials made this structure. NEP89 quenched the two films, and PET-MAD relaxed them, and then, with every mass set to 25 u, melted the middle of the stack at 5000 K, held it at 3200 K for 4.5 ps, cooled it to 1400 K in 9 ps and then to 100 K, and relaxed it. r²SCAN in our DFT code at 500 eV (PAW, Γ point, dipole correction) then relaxed it for up to 12 steps, towards 0.12 eV/Å. Atoms tagged 0 stayed where the potentials put them, and those tagged 2 moved as one body. The undoped stacks' and crystalline oxides' values were calculated beforehand in our DFT code, with the same PAW files. A threshold shift is the vacuum step of a blank, which is the same stack with a layer of HfO₂, less this stack's. The learned potential is poor for open 4f shells, so it melted Y in place of Dy, and only the DFT relaxation tells the two apart. There Dy is trivalent, with its 4f electrons held in the core, so their levels are left out of the gap.", "check_against_measurements": "This method missed its check: for six elements, differences between mean shifts were 0.32 V off, where 0.25 was allowed and predicting no change gives 0.44. That supports a large change's direction, and not its size. The other quantities are unchecked. Measured with Dy alone, in other stacks: about −0.25 V from a 1 nm cap, of which an unknown share reached the interface (Van Elshocht et al., Journal of Vacuum Science and Technology B 27, 209, 2009). Measured with Y alone, in other stacks: −0.14 V for 0.1 nm of its oxide, and −0.22 V for 0.7 nm (Zheng et al., IEEE Transactions on Electron Devices, 2022).", "limits": "There is no silicon channel, gate metal or fixed charge, and the layer was put at the interface by hand. The potentials have no explicit long-range electrostatics. PET-MAD's energies favour large dipoles more than r²SCAN's do, so it probably exaggerates differences between layers. The slab's free faces can set its gap. The melt's height is fixed by an assumed volume for each oxide, which the added thickness mostly repeats.", "note": "This is one small glass. Its step scatters from glass to glass by 0.6 to 1.2 V, depending on the layer, so only the mean of many is a prediction. A state's shares are as our DFT code divides it among the atoms, and another division would give other shares.", "caution": "Some of these results are doubtful; see the notes after them.", "zero_of_the_shifts": "The blank only adds HfO₂ to HfO₂, which should shift nothing, yet its vacuum step lies 0.26 ± 0.05 V from that of the stack with no layer, for an unknown cause. So the zero of these shifts is unsure by about that much, and those from the blank were mostly more negative than the measured ones.", "threshold_shift_of_all_cells_V": {"mean": -0.321, "standard_error": 0.068, "cells": 128, "mean_from_the_stack_with_no_layer": -0.056}, "r2SCAN": {"vacuum_step_hafnia_less_silica_eV": -0.547, "slab_gap_eV": 4.0, "highest_filled_state_shares": {"Si": 0.0, "O": 0.94, "Hf": 0.05, "Dy": 0.01, "Y": 0.0}, "lowest_empty_state_shares": {"Si": 0.01, "O": 0.45, "Hf": 0.46, "Dy": 0.05, "Y": 0.03}, "threshold_shift_V": -0.857, "largest_force_left_eV_per_angstrom": 0.241, "dopants": {"Dy": {"effective_coordination_number": 5.77, "oxygen_bond_angstrom": 2.308, "share_of_its_oxygens_on_Si": 0.13, "share_of_its_oxygens_on_Hf": 0.94}, "Y": {"effective_coordination_number": 4.13, "oxygen_bond_angstrom": 2.16, "share_of_its_oxygens_on_Si": 0.33, "share_of_its_oxygens_on_Hf": 0.67}}, "Si_O_Si_bridges": 44, "oxygens_on_one_Si": 8, "O_O_bonds": 0}, "structure_from_the_learned_potentials": {"cell_angstrom": [10.5, 10.5, 29.0], "elements": "Si O Si O O Si Si O Si O O O O Si O Si O O O O Si O Si O O Si Si Si O O O O Si O O Si O O O Si O O O Si O Si O O O O O O O Si Si O O O O O O O Si Si Si O Si O O Si O O O Hf O O O Hf Hf O Hf O O O O O O O O O O Hf O O O Hf O O O Hf O O O O O Hf O O O Hf O Hf O Hf Hf O Hf O O O O O Hf Hf O Hf Hf O O O Hf O Hf Hf O O Hf O O O Hf O Hf Hf Dy O Y O O Dy O O Dy Y O O O O O Dy O Dy O Dy", "tags": "00001100011011111111101000011110101011010100110101001100111000000000110012211121221212212221111111212211222122122122121112221111221221122122211111111111111111111111", "positions_angstrom": [[4.75, 7.036, 8.592], [2.42, 5.132, 5.847], [0.911, 1.338, 6.112], [9.968, 1.146, 5.342], [6.284, 4.191, 9.786], [7.164, 5.498, 9.216], [4.015, 5.354, 6.224], [6.361, 6.863, 8.802], [9.177, 10.267, 5.776], [10.12, 7.872, 9.731], [4.255, 2.342, 11.762], [8.077, 5.046, 7.945], [4.669, 2.536, 14.303], [3.434, 2.097, 10.386], [4.195, 4.815, 13.112], [1.936, 9.87, 10.759], [2.793, 3.608, 10.152], [9.735, 6.541, 14.973], [4.414, 1.297, 9.339], [1.939, 8.992, 9.374], [1.59, 4.498, 9.415], [4.184, 5.686, 7.833], [4.56, 8.34, 11.242], [8.884, 2.545, 8.057], [4.571, 6.675, 5.436], [6.017, 2.934, 6.199], [1.333, 4.062, 6.44], [7.023, 10.279, 10.987], [3.206, 9.246, 11.656], [8.67, 8.794, 14.556], [2.25, 0.953, 10.62], [9.097, 10.41, 7.416], [9.994, 2.621, 10.822], [2.568, 8.235, 5.455], [0.17, 2.315, 12.228], [8.727, 3.839, 7.084], [0.556, 9.492, 11.551], [6.96, 0.859, 9.747], [7.56, 3.459, 5.995], [8.767, 7.278, 13.896], [10.188, 4.301, 6.447], [6.406, 3.779, 12.485], [1.618, 2.688, 5.606], [0.97, 7.788, 8.808], [1.504, 6.185, 9.167], [9.728, 8.552, 11.17], [4.386, 8.223, 7.532], [8.402, 9.427, 10.896], [6.209, 0.022, 7.451], [9.913, 1.22, 9.908], [0.701, 8.116, 7.273], [10.209, 9.089, 5.255], [0.215, 3.909, 10.066], [4.845, 3.331, 12.904], [6.171, 10.5, 5.821], [0.667, 1.459, 7.711], [7.887, 5.602, 10.716], [4.852, 7.726, 12.704], [4.146, 7.3, 10.071], [5.818, 1.536, 5.36], [7.659, 10.104, 5.245], [1.819, 3.884, 7.962], [4.148, 8.184, 5.91], [5.887, 1.155, 8.561], [1.2, 8.951, 5.969], [4.926, 4.071, 5.807], [9.696, 1.158, 8.301], [5.078, 9.391, 5.32], [9.446, 7.523, 12.4], [7.253, 4.095, 11.134], [1.77, 10.483, 5.981], [5.759, 2.565, 7.77], [1.645, 7.85, 20.092], [4.355, 2.554, 23.33], [0.355, 9.558, 21.742], [7.07, 4.241, 20.204], [4.578, 4.002, 19.59], [4.988, 9.288, 19.579], [7.021, 7.804, 22.228], [8.706, 9.694, 17.269], [4.358, 6.053, 23.329], [3.212, 0.805, 23.752], [1.817, 3.62, 15.26], [5.654, 7.803, 23.7], [2.364, 0.462, 14.429], [0.357, 6.056, 21.742], [5.606, 9.557, 21.744], [1.012, 9.401, 17.756], [0.402, 4.304, 23.697], [8.131, 2.554, 21.939], [8.134, 6.055, 21.937], [9.168, 1.272, 17.155], [9.501, 3.269, 16.103], [6.254, 9.708, 18.117], [4.361, 7.393, 19.092], [5.618, 5.733, 19.531], [1.92, 8.628, 15.558], [1.794, 0.766, 20.113], [8.462, 4.305, 23.75], [2.013, 0.031, 16.392], [5.603, 2.556, 21.743], [3.214, 7.806, 23.751], [2.712, 4.264, 17.505], [3.279, 1.602, 16.836], [0.352, 2.554, 21.739], [9.607, 2.554, 23.327], [3.211, 4.305, 23.755], [4.607, 0.998, 19.248], [5.653, 4.304, 23.699], [9.61, 9.554, 23.33], [7.979, 2.535, 18.404], [9.606, 6.054, 23.327], [0.405, 0.806, 23.699], [0.356, 6.287, 19.525], [1.77, 4.305, 22.226], [2.884, 9.556, 21.94], [0.675, 9.673, 19.653], [5.606, 6.054, 21.742], [5.383, 4.748, 15.602], [6.73, 8.07, 20.071], [1.376, 4.4, 20.114], [8.464, 0.807, 23.754], [4.357, 9.555, 23.329], [7.02, 0.805, 22.228], [6.616, 5.571, 17.923], [8.068, 9.486, 19.182], [3.804, 3.444, 15.95], [4.204, 7.268, 15.296], [2.881, 2.556, 21.941], [2.884, 6.054, 21.94], [6.109, 2.483, 19.495], [5.654, 0.806, 23.701], [1.77, 0.804, 22.225], [5.33, 6.139, 14.12], [9.596, 8.063, 19.41], [8.132, 9.555, 21.946], [1.772, 7.805, 22.226], [7.034, 0.673, 20.16], [8.463, 7.802, 23.754], [0.404, 7.806, 23.698], [7.02, 4.305, 22.226], [0.138, 0.695, 15.861], [0.624, 4.237, 16.967], [5.161, 0.594, 17.028], [3.555, 9.1, 14.076], [5.52, 2.654, 17.383], [7.188, 10.378, 14.467], [9.746, 4.886, 18.565], [7.422, 1.286, 16.087], [7.274, 3.969, 16.679], [9.572, 0.478, 19.288], [5.169, 10.141, 15.231], [10.18, 8.23, 16.302], [0.847, 2.021, 14.167], [6.891, 0.4, 12.448], [8.45, 3.042, 11.09], [3.697, 9.609, 17.589], [7.282, 6.589, 13.885], [1.02, 6.451, 17.545], [3.068, 7.462, 17.201], [0.555, 2.536, 18.101], [9.692, 3.036, 19.808], [5.752, 9.266, 10.7], [2.758, 2.719, 19.178]]}, "structure_after_r2SCAN": {"cell_angstrom": [10.5, 10.5, 29.0], "elements": "Si O Si O O Si Si O Si O O O O Si O Si O O O O Si O Si O O Si Si Si O O O O Si O O Si O O O Si O O O Si O Si O O O O O O O Si Si O O O O O O O Si Si Si O Si O O Si O O O Hf O O O Hf Hf O Hf O O O O O O O O O O Hf O O O Hf O O O Hf O O O O O Hf O O O Hf O Hf O Hf Hf O Hf O O O O O Hf Hf O Hf Hf O O O Hf O Hf Hf O O Hf O O O Hf O Hf Hf Dy O Y O O Dy O O Dy Y O O O O O Dy O Dy O Dy", "tags": "00001100011011111111101000011110101011010100110101001100111000000000110012211121221212212221111111212211222122122122121112221111221221122122211111111111111111111111", "positions_angstrom": [[4.75, 7.036, 8.592], [2.42, 5.132, 5.847], [0.911, 1.338, 6.112], [9.968, 1.146, 5.342], [6.265, 4.265, 9.778], [7.18, 5.528, 9.196], [4.015, 5.354, 6.224], [6.361, 6.863, 8.802], [9.177, 10.267, 5.776], [10.144, 7.86, 9.739], [4.273, 2.554, 11.828], [8.077, 5.046, 7.945], [4.918, 2.853, 14.384], [3.478, 2.201, 10.436], [4.315, 5.034, 13.179], [1.949, 9.966, 10.692], [2.791, 3.692, 10.179], [10.118, 6.808, 15.044], [4.464, 1.367, 9.423], [1.921, 9.048, 9.327], [1.585, 4.526, 9.4], [4.184, 5.686, 7.833], [4.61, 8.502, 11.062], [8.884, 2.545, 8.057], [4.571, 6.675, 5.436], [6.017, 2.934, 6.199], [1.333, 4.062, 6.44], [7.068, 10.299, 10.911], [3.281, 9.394, 11.518], [8.906, 8.968, 14.469], [2.267, 1.067, 10.622], [9.097, 10.41, 7.416], [9.945, 2.638, 10.732], [2.568, 8.235, 5.455], [0.062, 2.341, 12.146], [8.727, 3.839, 7.084], [0.585, 9.573, 11.487], [7.039, 0.917, 9.691], [7.56, 3.459, 5.995], [9.043, 7.423, 13.956], [10.188, 4.301, 6.447], [6.511, 3.948, 12.461], [1.618, 2.688, 5.606], [0.97, 7.788, 8.808], [1.519, 6.2, 9.152], [9.782, 8.587, 11.159], [4.386, 8.223, 7.532], [8.423, 9.396, 10.848], [6.209, 0.022, 7.451], [9.917, 1.204, 9.893], [0.701, 8.116, 7.273], [10.209, 9.089, 5.255], [0.197, 3.927, 10.01], [4.982, 3.542, 12.93], [6.171, 10.5, 5.821], [0.667, 1.459, 7.711], [7.956, 5.638, 10.659], [5.083, 7.985, 12.489], [4.131, 7.342, 10.044], [5.818, 1.536, 5.36], [7.659, 10.104, 5.245], [1.819, 3.884, 7.962], [4.148, 8.184, 5.91], [5.887, 1.155, 8.561], [1.2, 8.951, 5.969], [4.926, 4.071, 5.807], [9.696, 1.158, 8.301], [5.078, 9.391, 5.32], [9.599, 7.545, 12.399], [7.293, 4.16, 11.074], [1.77, 10.483, 5.981], [5.759, 2.565, 7.77], [1.827, 8.751, 19.649], [4.574, 3.467, 22.869], [0.574, 10.471, 21.281], [7.303, 5.132, 19.738], [4.79, 4.908, 19.078], [5.241, 10.239, 19.12], [7.24, 8.717, 21.766], [8.907, 10.554, 16.658], [4.576, 6.966, 22.868], [3.431, 1.718, 23.291], [1.907, 4.458, 14.756], [5.873, 8.715, 23.238], [2.734, 1.061, 14.061], [0.576, 6.969, 21.28], [5.824, 10.47, 21.282], [1.217, 10.245, 17.347], [0.621, 5.217, 23.235], [8.35, 3.467, 21.477], [8.352, 6.967, 21.475], [9.431, 2.222, 16.671], [9.615, 4.086, 15.648], [6.483, 10.652, 17.614], [4.633, 8.288, 18.719], [5.891, 6.618, 19.066], [2.224, 9.297, 15.249], [1.977, 1.682, 19.641], [8.68, 5.217, 23.288], [2.301, 0.745, 16.022], [5.821, 3.468, 21.282], [3.432, 8.718, 23.29], [2.8, 5.179, 17.032], [3.37, 2.482, 16.516], [0.571, 3.466, 21.278], [9.825, 3.466, 22.865], [3.429, 5.218, 23.293], [4.8, 1.843, 18.813], [5.871, 5.216, 23.238], [9.828, 10.466, 22.869], [8.227, 3.417, 17.967], [9.825, 6.966, 22.866], [0.624, 1.718, 23.238], [0.578, 7.149, 19.106], [1.989, 5.217, 21.765], [3.102, 10.468, 21.478], [0.874, 10.588, 19.222], [5.824, 6.967, 21.281], [5.474, 5.38, 15.464], [7.004, 9.02, 19.6], [1.572, 5.299, 19.654], [8.682, 1.719, 23.293], [4.576, 10.467, 22.867], [7.239, 1.717, 21.767], [6.871, 6.502, 17.446], [8.274, 10.38, 18.614], [3.776, 4.283, 15.537], [4.518, 7.849, 15.04], [3.099, 3.468, 21.48], [3.103, 6.966, 21.478], [6.32, 3.344, 19.04], [5.872, 1.719, 23.24], [1.988, 1.716, 21.763], [5.554, 6.581, 13.938], [9.813, 8.921, 18.743], [8.351, 10.468, 21.485], [1.99, 8.717, 21.764], [7.248, 1.544, 19.692], [8.682, 8.714, 23.292], [0.623, 8.718, 23.237], [7.238, 5.217, 21.764], [0.473, 1.546, 15.466], [0.655, 5.23, 16.385], [5.36, 1.525, 16.524], [3.964, 9.69, 13.852], [5.823, 3.438, 17.057], [7.6, 10.789, 14.46], [9.921, 5.827, 18.087], [7.67, 2.116, 15.607], [7.494, 4.808, 16.254], [9.775, 1.318, 18.771], [5.534, 10.696, 14.969], [10.429, 8.891, 16.187], [1.258, 2.63, 13.765], [6.91, 0.348, 12.387], [8.4, 3.037, 10.949], [3.923, 10.444, 17.183], [7.6, 6.624, 14.062], [1.296, 7.328, 17.197], [3.351, 8.206, 16.896], [0.661, 3.49, 17.617], [9.882, 3.976, 19.332], [5.774, 9.383, 10.417], [2.898, 3.617, 18.701]]}, "notes_on_the_results": {"known_limit": "Where our DFT code holds a lanthanide's 4f shell in the core, it uses pslibrary's PAW files with an added f projector. That projector was set by agreement with VASP, so a repeat in VASP isn't wholly independent. "}, "run_times": ["melt and quench of 2 cells with the learned potential PET-MAD, 64 runs (164 atoms): 2,912 to 4,964 s each on 4 vCPUs (AMD EPYC, Intel Xeon).", "r²SCAN relaxation in our DFT code, 128 runs (164 atoms): 131 to 1,145 s each on 16 vCPUs (AMD EPYC, Intel Xeon).", "HSE06 single point in our DFT code, 4 runs (164 atoms): 548 to 1,209 s each on 16 vCPUs (AMD EPYC, Intel Xeon)."]}